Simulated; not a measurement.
{"formula": "Cu4Au3Al2", "space_group": "P-1", "property": "plasma frequency and Fermi velocity", "method": {"name": "r²SCAN", "program": "The DFT code and BoltzTraP2 26.3.1", "known_error": "In our tests on 28 metals, its plasma frequencies missed the measured ones by 13% in the median and were mostly too high, most of all in the magnets Fe and FeSn, at 1.7 and 2.6 times the measured."}, "notes": ["BoltzTraP2 interpolated the bands from 6914 irreducible k-points. The sums over the Fermi surface are at 300 K, without spin–orbit coupling. The plasma frequency is Drude's, unscreened. All electrons are taken to have one mean free path λ, which isn't calculated. Correlations that make electrons heavier are left out."], "structure": {"cell": {"a": 4.527, "b": 4.767, "c": 7.021, "alpha": 72.42, "beta": 77.53, "gamma": 62}, "sites": [["Cu", "2i", 0.1116, 0.7747, 0.6624], ["Cu", "2i", 0.3218, 0.3596, 0.9961], ["Au", "1a", 0, 0, 0], ["Au", "2i", 0.449, 0.1268, 0.6703], ["Al", "2i", 0.2309, 0.54, 0.3242]], "relaxed_in": "r²SCAN", "starting_structure": "a calculated one from the Alexandria database"}, "values": {"plasma_frequency_eV": 6.93, "rms_fermi_velocity_1e5_m_per_s": 9.61, "resistivity_times_mean_free_path_1e-16_ohm_m2": 10.3, "lowest_plasma_frequency_eV": 6.27, "highest_plasma_frequency_eV": 7.46, "resistivity_times_mean_free_path_along_best_axis_1e-16_ohm_m2": 9.03, "resistivity_times_mean_free_path_along_worst_axis_1e-16_ohm_m2": 12.2}, "ground_state": {"method": "r²SCAN", "program": "dft", "energy_above_hull_meV_per_atom": 25, "magnetic_order": "none"}, "notes_on_the_results": {"notes": ["The plasma frequency is 7.46 eV at 15° from a, 7.00 at 15° from the normal to the ac plane and 6.27 at 15° from c, with a root mean square of 6.93. On their own k-mesh, these sums have 0.28 states per eV and atom at the Fermi level.", "The resistivity times λ is 9.03 × 10⁻¹⁶ Ω m² at 15° from a, 10.1 at 15° from the normal to the ac plane and 12.2 at 12° from c, with a harmonic mean of 10.3."]}, "run_times": {"this_property": ["r²SCAN single point with band energies, 15 runs (9 atoms, 360 k-points): from 16 s (bands at 824 k-points) to 22 s (bands at 987 k-points) on 16 vCPUs (AMD EPYC), summing to 5.0 min.", "BoltzTraP2, band interpolation and Boltzmann transport, 3 runs (9 atoms, 6 bands): from 10 s (302 irreducible k-points) to 37 s (2,471 irreducible k-points) on 4 vCPUs (AMD EPYC), summing to 60 s.", "BoltzTraP2, band interpolation and Boltzmann transport (9 atoms, 6 bands, 6,914 irreducible k-points): 2.9 min on 32 vCPUs (AMD EPYC).", "Together these used 2.9 vCPU-hours."]}}